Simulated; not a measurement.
{"film": "amorphous In–Ga–Zn oxide (In:Ga:Zn = 4:2:3)", "defect": "none", "method": "Plane-wave PAW DFT in VASP 6.6.1, with the potentials In_d, Ga_d_GW, Zn, O and H, at 450 eV, in a periodic amorphous cell of about 72 metal atoms, made self-consistent at the one k-point (¼, ¼, ¼). Each run begins with a rough one in PBEsol, which in a charged cell gives a BRMIX warning, as it starts from neutral atoms. Every run is a single point at a structure that r²SCAN relaxed in our DFT code, in a cell that a learned potential had quenched. r²SCAN and LAK are meta-GGAs, and HSE06 is a screened hybrid. A quadrupole coupling, as NMR sees it, is C_Q = eQV_zz/h, where V_zz is the largest principal value in size of the electric field gradient at the nucleus, with the atoms at rest and no spin. η is that tensor's asymmetry, from 0 to 1, and near 1 the sign of C_Q means little. Q is 2.85783 for ²H, −25.58 for ¹⁷O, 772 for ¹¹⁵In, 107 for ⁷¹Ga and 122 for ⁶⁷Zn, in mb (Pyykkö, Mol. Phys. 116, 1328, 2018), the last good to 8%. The cores are frozen, so their polarisation is left out. Semicore r²SCAN frees the s and p shells under the metals' d shells, with their _sv_GW potentials at 520 eV. In, Ga and Zn count as bonded to O within 2.65, 2.35 and 2.5 Å, and to H within 2.45, 2.2 and 2.25, and H to O within 1.3.", "film's_making": "The film is modelled by 6 cubic, periodic and stoichiometric cells of 168 atoms, with no surface and no hydrogen of their own. A learned potential cooled each from a melt, at 10 K/ps from 1,900 to 700 K, at no pressure. 2 more of this film's cells were dropped for beginning to crystallise. r²SCAN relaxed the cells to zero pressure, though a cube keeps a shear stress of about 1 GPa, and aged them: it put a vacancy (neutral, and +2) or a proton at each O, or a hydride beside each metal atom, relaxed, undid that and relaxed again, and kept any form that was over 0.04 eV lower with no O–O or metal–metal bond. A wider search can still find lower ones. A sputtered or ALD film isn't made so, and its structure may differ.", "known_errors": "Against PySCF's r²SCAN with all electrons in 11 small molecules, the gradients at In, Ga and Zn were on average 10 to 12% too small with the usual potentials, and 2 to 4% with semicore ones, which free the next s and p shells. With either they were about 4% too small at O, and 3% too large at H. In four cells of amorphous InGaZnO₄, semicore potentials raised In's by 10%, Ga's by 9% and Zn's by 4%. No value here is corrected for that. In five defects' cells with the usual potentials, a cutoff of 600 eV or four k-points moved an element's in r²SCAN by under 1% on average. No larger cell was tried, and no second code has repeated a film.", "lab_check": "Against seven measured couplings of Zn, Ga and O in crystalline oxides and hydroxides, r²SCAN's median miss was 20%, which misses our bar of 15%, LAK's 20% and HSE06's 18%. r²SCAN's were 20 to 26% too small at three Ga, 43% at the one Zn, and up to 17% too large at three O. With semicore potentials, which we tried afterwards, its median miss was 18%. We found none at In or H, or in a film.", "series": "Quadrupole couplings: perfect cells of amorphous In–Ga–Zn oxide (In:Ga:Zn = 4:2:3)", "cell": {"name": "cell 1", "atoms": "In32 Ga16 Zn24 O96", "side_Å": 12.83, "film's_density_g/cm³": 6.04}, "¹¹⁵In": {"columns": "the atom (and its neighbours), its shortest and longest bonds in Å, C_Q in MHz in r²SCAN, LAK, HSE06 and semicore r²SCAN, and η in r²SCAN", "rows": ["0 (5 O) 2.08 2.19 270 267 284 299 0.56", "1 (6 O) 2.15 2.27 -134 -132 -140 -139 0.64", "2 (6 O) 2.11 2.36 -211 -210 -222 -228 0.71", "3 (6 O) 2.10 2.39 -224 -222 -238 -246 0.54", "4 (6 O) 2.14 2.32 186 182 196 204 0.44", "5 (6 O) 2.12 2.25 160 157 169 185 0.58", "6 (6 O) 2.07 2.35 -289 -286 -307 -307 0.17", "7 (4 O) 2.03 2.11 367 363 386 404 0.78", "8 (6 O) 2.10 2.29 -106 -104 -113 -116 0.27", "9 (6 O) 2.13 2.28 -121 -119 -128 -128 0.82", "10 (5 O) 2.08 2.22 153 151 159 -171 0.90", "11 (5 O) 2.09 2.18 202 200 213 228 0.17", "12 (5 O) 2.09 2.29 78 77 81 96 0.93", "13 (5 O) 2.07 2.23 191 189 199 204 0.28", "14 (6 O) 2.03 2.37 -308 -307 -323 -316 0.43", "15 (6 O) 2.04 2.49 -212 -211 -223 -217 0.04", "16 (6 O) 2.13 2.27 -119 -118 -124 -129 0.50", "17 (6 O) 2.11 2.33 183 181 192 197 0.41", "18 (5 O) 2.04 2.18 295 293 309 327 0.34", "19 (5 O) 2.04 2.20 -130 -129 -137 -133 0.61", "20 (6 O) 2.14 2.37 175 174 184 199 0.19", "21 (6 O) 2.10 2.41 -233 -230 -245 -253 0.32", "22 (5 O) 2.10 2.27 -155 -155 -165 -171 0.32", "23 (6 O) 2.09 2.26 -66 -65 -70 -67 0.72", "24 (5 O) 2.06 2.20 -204 -201 -218 -225 0.56", "25 (5 O) 2.04 2.26 -317 -315 -336 -346 0.61", "26 (5 O) 2.05 2.25 -218 -216 -230 -230 0.47", "27 (6 O) 2.09 2.51 -237 -235 -250 -258 0.56", "28 (5 O) 2.08 2.20 115 115 121 136 0.61", "29 (5 O) 2.02 2.20 -150 -149 -160 -174 0.60", "30 (6 O) 2.10 2.31 139 137 147 164 0.37", "31 (5 O) 2.01 2.33 -275 -272 -287 294 0.98"], "mean_size_of_C_Q_MHz": {"all": {"r²SCAN": 194, "LAK": 193, "HSE06": 205, "semicore r²SCAN": 212}, "the 14 with 5 O": {"r²SCAN": 197, "LAK": 195, "HSE06": 207, "semicore r²SCAN": 217}, "the 17 with 6 O": {"r²SCAN": 182, "LAK": 181, "HSE06": 192, "semicore r²SCAN": 197}}}, "⁷¹Ga": {"columns": "the atom (and its neighbours), its shortest and longest bonds in Å, C_Q in MHz in r²SCAN, LAK, HSE06 and semicore r²SCAN, and η in r²SCAN", "rows": ["32 (5 O) 1.84 2.10 8.3 8.5 8.6 -9.1 0.91", "33 (4 O) 1.81 1.87 12.7 -12.7 -13.3 13.9 1.00", "34 (4 O) 1.84 1.90 -12.9 -13.0 -13.6 -14.4 0.46", "35 (5 O) 1.84 2.08 -18.8 -18.9 -19.6 -20.4 0.98", "36 (5 O) 1.84 2.32 -18.2 -18.3 -18.9 -19.2 0.54", "37 (5 O) 1.89 2.14 4.6 4.6 4.7 5.1 0.76", "38 (4 O) 1.81 1.87 12.9 12.9 13.5 13.8 0.36", "39 (5 O) 1.84 2.14 -15.5 -15.5 -16.0 17.0 0.95", "40 (5 O) 1.90 2.01 21.6 21.9 22.2 23.0 0.17", "41 (4 O) 1.79 1.89 15.7 15.8 16.4 17.0 0.72", "42 (4 O) 1.82 1.85 -7.4 -7.5 -7.8 -8.2 0.12", "43 (5 O) 1.87 2.00 13.1 13.2 13.6 13.9 0.42", "44 (4 O) 1.80 1.92 20.3 20.3 21.0 21.6 0.76", "45 (4 O) 1.81 1.90 -8.4 -8.4 -8.6 -9.3 0.90", "46 (4 O) 1.84 1.89 -17.9 -17.8 -18.6 -19.8 0.74", "47 (4 O) 1.84 1.90 -14.0 -14.0 -14.8 -15.9 0.65"], "mean_size_of_C_Q_MHz": {"all": {"r²SCAN": 13.9, "LAK": 13.9, "HSE06": 14.4, "semicore r²SCAN": 15.1}, "the 9 with 4 O": {"r²SCAN": 13.6, "LAK": 13.6, "HSE06": 14.2, "semicore r²SCAN": 14.9}, "the 7 with 5 O": {"r²SCAN": 14.3, "LAK": 14.4, "HSE06": 14.8, "semicore r²SCAN": 15.4}}}, "⁶⁷Zn": {"columns": "the atom (and its neighbours), its shortest and longest bonds in Å, C_Q in MHz in r²SCAN, LAK, HSE06 and semicore r²SCAN, and η in r²SCAN", "rows": ["48 (5 O) 2.01 2.22 -11.3 -11.6 -11.6 -11.2 0.49", "49 (4 O) 1.95 2.01 9.6 9.9 9.9 9.6 0.77", "50 (4 O) 1.91 2.05 -13.0 -13.0 -13.5 -13.9 0.41", "51 (4 O) 1.92 2.04 16.9 17.2 17.2 17.4 0.30", "52 (4 O) 1.91 2.02 -22.6 -22.8 -23.7 -22.9 0.24", "53 (4 O) 1.98 2.06 -12.0 -12.3 -12.6 -13.1 0.82", "54 (5 O) 2.00 2.19 17.9 18.4 18.0 18.9 0.52", "55 (3 O) 1.80 1.97 51.3 52.1 52.5 52.2 0.76", "56 (4 O) 1.90 2.00 25.8 26.2 26.2 25.9 0.60", "57 (4 O) 1.89 2.14 30.0 30.5 30.5 30.2 0.65", "58 (4 O) 1.93 2.01 13.7 14.1 14.3 -14.2 0.95", "59 (4 O) 1.91 2.17 -20.6 -21.0 -21.5 -21.0 0.86", "60 (5 O) 1.95 2.19 -12.8 -13.0 -13.2 -13.6 0.64", "61 (4 O) 1.92 2.02 5.8 6.0 6.0 6.7 0.99", "62 (4 O) 1.89 2.04 19.3 19.6 19.7 19.4 0.35", "63 (4 O) 1.89 2.06 24.1 24.6 24.8 25.0 0.51", "64 (4 O) 1.90 2.05 22.8 23.3 23.3 23.2 0.79", "65 (4 O) 1.92 2.08 20.5 21.0 20.8 21.3 0.91", "66 (4 O) 1.92 2.18 -24.5 -24.9 -25.3 -26.3 0.74", "67 (4 O) 1.89 2.09 -25.2 -25.4 -27.0 -26.3 0.76", "68 (5 O) 2.02 2.20 14.6 15.0 14.8 15.1 0.52", "69 (4 O) 1.89 2.19 -26.2 -26.6 -27.2 -25.9 0.53", "70 (4 O) 1.93 2.05 -17.5 -17.7 -18.3 -17.6 0.66", "71 (5 O) 1.99 2.14 -10.0 -10.3 -10.3 -10.1 0.88"], "mean_size_of_C_Q_MHz": {"all": {"r²SCAN": 19.5, "LAK": 19.9, "HSE06": 20.1, "semicore r²SCAN": 20.0}, "the 18 with 4 O": {"r²SCAN": 19.5, "LAK": 19.8, "HSE06": 20.1, "semicore r²SCAN": 20.0}, "the 5 with 5 O": {"r²SCAN": 13.3, "LAK": 13.7, "HSE06": 13.6, "semicore r²SCAN": 13.8}}}, "¹⁷O": {"columns": "the atom (and its neighbours), its shortest and longest bonds in Å, C_Q in MHz in r²SCAN, LAK, HSE06 and semicore r²SCAN, and η in r²SCAN", "rows": ["72 (In3Ga) 1.89 2.36 1.56 1.49 1.63 1.54 0.00", "73 (InGaZn2) 1.84 2.21 -2.00 -1.93 -2.06 -2.01 0.73", "74 (In4) 2.12 2.37 -1.90 -1.77 -2.01 -1.89 0.61", "75 (In3Zn) 1.87 2.27 1.33 1.18 1.44 1.32 0.14", "76 (InGaZn2) 1.84 2.49 2.82 2.59 2.90 2.81 0.90", "77 (In2Zn2) 1.93 2.38 2.12 2.09 2.15 2.12 0.46", "78 (InGaZn) 1.81 2.10 6.65 6.29 6.87 6.65 0.29", "79 (Zn4) 1.90 2.01 -2.55 -2.39 -2.60 -2.54 0.72", "80 (In3Zn) 2.02 2.20 2.86 -2.65 3.10 2.87 0.97", "81 (In3Zn) 2.02 2.33 -1.79 -1.70 -1.92 -1.80 0.80", "82 (In2Ga) 1.83 2.17 4.57 4.30 4.80 4.57 0.47", "83 (Ga2Zn2) 1.94 2.05 -1.88 -1.79 -1.95 -1.88 0.69", "84 (In2Ga) 1.87 2.32 5.04 4.71 5.30 5.06 0.47", "85 (InZn3) 1.91 2.13 -2.37 -2.38 -2.32 -2.34 0.22", "86 (InGaZn) 1.84 2.22 5.84 5.49 6.04 5.84 0.57", "87 (InGa2) 1.85 2.05 5.78 5.48 5.97 5.79 0.16", "88 (In2Ga) 1.87 2.19 4.44 4.12 4.68 4.44 0.22", "89 (In2Ga) 1.81 2.08 5.09 4.65 5.36 5.09 0.29", "90 (In2Ga) 1.84 2.13 4.68 4.28 4.96 4.69 0.37", "91 (InGaZn2) 1.84 2.41 -2.95 -2.77 -3.11 -2.95 0.91", "92 (InGaZn) 1.89 2.08 -2.15 -1.99 -2.30 -2.15 0.84", "93 (In3) 2.09 2.12 -4.11 -3.83 -4.34 -4.09 0.96", "94 (In2GaZn) 1.92 2.20 2.04 1.97 2.06 2.03 0.80", "95 (InZn3) 1.92 2.31 -1.74 -1.63 -1.77 -1.72 0.67", "96 (In2Zn) 1.80 2.14 5.70 5.22 5.96 5.70 0.49", "97 (In3Zn) 2.04 2.20 2.29 2.15 2.45 2.28 0.94", "98 (In2Zn2) 1.94 2.28 1.75 1.63 1.90 1.74 0.27", "99 (InGa2) 1.96 2.22 3.41 3.23 3.59 3.40 0.96", "100 (InGaZn) 1.95 2.11 4.29 4.03 4.48 4.29 0.36", "101 (In2Zn2) 2.00 2.21 2.80 2.62 2.96 2.79 0.84", "102 (In3Ga) 1.84 2.39 -2.67 -2.50 -2.79 -2.67 0.44", "103 (In4) 2.10 2.32 -1.95 -1.89 -2.03 -1.95 0.92", "104 (InZn3) 1.94 2.20 -2.25 -2.25 -2.26 -2.22 0.66", "105 (Ga2Zn) 1.81 1.95 4.27 3.96 4.45 4.29 0.72", "106 (In2Zn) 1.94 2.16 3.00 2.78 3.16 3.00 0.92", "107 (In2Ga) 1.79 2.16 -3.25 -3.05 -3.41 -3.25 0.92", "108 (InGa2Zn) 1.93 2.22 -2.29 -2.27 -2.33 -2.30 0.79", "109 (In2Zn2) 2.05 2.37 2.01 1.95 1.97 1.98 0.25", "110 (In3Zn) 2.00 2.29 -2.05 -1.94 -2.19 -2.04 0.52", "111 (In3) 2.10 2.13 4.34 3.96 4.58 4.34 0.11", "112 (In3Zn) 1.96 2.21 2.46 2.28 2.64 2.46 0.63", "113 (InGa2) 1.83 2.15 -2.95 -2.80 -3.07 -2.95 0.85", "114 (In2Zn2) 2.02 2.12 2.29 2.13 2.45 2.30 0.61", "115 (InGa2Zn) 1.86 2.17 2.96 2.85 3.08 2.96 0.84", "116 (InGaZn) 1.84 2.10 5.57 5.20 5.79 5.57 0.51", "117 (In3Zn) 2.01 2.33 2.57 2.38 2.63 2.54 0.82", "118 (In2Zn2) 1.90 2.27 -1.25 -1.17 -1.34 -1.25 0.93", "119 (In3) 2.03 2.08 4.37 3.87 4.71 4.36 0.43", "120 (InGaZn) 1.80 2.14 -3.40 -3.24 -3.54 -3.41 0.71", "121 (In2Ga2) 1.89 2.30 3.27 3.16 3.33 3.28 0.54", "122 (InGa2) 1.84 2.33 5.55 5.30 5.73 5.57 0.48", "123 (In3Zn) 1.97 2.20 -1.68 -1.57 -1.81 -1.66 0.42", "124 (InGa2) 1.84 2.21 -4.77 -4.63 -4.88 -4.79 0.68", "125 (InGa2Zn) 1.84 2.36 3.47 3.30 3.58 3.48 0.92", "126 (InGaZn) 1.84 2.20 4.92 4.72 5.04 4.92 0.28", "127 (InZn2) 1.93 2.06 5.67 5.29 5.90 5.66 0.16", "128 (In3Ga) 1.82 2.35 -2.70 -2.57 -2.78 -2.70 0.41", "129 (InZn2) 1.89 2.02 4.73 4.40 4.94 4.73 0.15", "130 (In2GaZn) 1.93 2.18 2.68 2.55 2.82 2.67 0.30", "131 (In2Ga) 1.88 2.11 4.26 3.92 4.53 4.27 0.43", "132 (InGaZn2) 1.90 2.19 2.71 2.54 2.86 2.71 0.73", "133 (InGa2) 1.85 2.08 5.62 5.28 5.84 5.63 0.06", "134 (In2Ga) 1.82 2.13 4.91 4.57 5.16 4.91 0.31", "135 (InGaZn2) 1.84 2.28 4.19 4.04 4.33 4.21 0.48", "136 (In2Ga2) 1.92 2.18 2.84 2.69 3.00 2.84 0.88", "137 (InGaZn2) 1.89 2.20 3.03 2.88 3.18 3.03 0.28", "138 (In2Zn2) 1.95 2.19 -2.25 -2.15 -2.35 -2.25 0.28", "139 (In3Zn) 2.07 2.20 -1.84 -1.85 -1.89 -1.83 0.28", "140 (In4) 2.19 2.29 1.87 1.76 1.98 1.87 0.68", "141 (In2Zn2) 1.95 2.51 -3.17 -2.98 -3.39 -3.17 0.36", "142 (InGa2Zn) 1.90 2.28 1.92 1.89 1.99 1.93 0.84", "143 (In3Zn) 2.06 2.20 1.92 1.78 2.05 1.90 0.41", "144 (GaZn3) 1.93 2.09 4.33 4.15 4.39 4.33 0.75", "145 (In3Zn) 2.03 2.31 2.70 2.48 2.86 2.70 0.84", "146 (Ga2Zn2) 1.84 2.17 -2.57 -2.46 -2.69 -2.58 0.64", "147 (In2Zn) 1.89 2.10 6.14 5.80 6.34 6.14 0.23", "148 (In3Zn) 2.05 2.21 2.02 1.87 2.10 2.00 0.15", "149 (In2Ga) 1.84 2.20 5.43 5.08 5.65 5.43 0.21", "150 (InGaZn) 1.84 2.09 4.24 3.98 4.46 4.24 0.41", "151 (In2Zn2) 1.92 2.20 2.90 2.81 2.95 2.89 0.33", "152 (In3Zn) 2.12 2.23 -2.12 -2.04 -2.16 -2.10 0.95", "153 (In2Ga) 1.90 2.11 5.11 4.80 5.35 5.11 0.24", "154 (In3Zn) 1.91 2.25 -2.53 -2.38 -2.58 -2.51 0.41", "155 (InGa2Zn) 1.85 2.32 3.85 3.63 4.00 3.86 0.56", "156 (InZn3) 1.98 2.18 -3.45 -3.33 -3.45 -3.42 0.32", "157 (In2Ga) 1.87 2.22 2.15 2.05 2.19 2.14 0.84", "158 (In2Zn2) 1.93 2.24 -2.02 -1.92 -2.08 -2.03 0.59", "159 (In2Ga2) 1.94 2.22 2.88 2.70 3.05 2.88 0.42", "160 (In3Zn) 2.05 2.26 -2.37 -2.23 -2.56 -2.37 0.25", "161 (In3) 2.08 2.15 6.19 5.72 6.49 6.18 0.16", "162 (In2GaZn) 1.91 2.26 2.92 2.75 3.10 2.91 0.69", "163 (In2GaZn) 1.86 2.27 3.14 2.97 3.28 3.14 0.87", "164 (GaZn3) 1.90 2.14 3.61 3.44 3.72 3.60 0.74", "165 (InGaZn) 1.81 2.01 5.72 5.33 5.92 5.72 0.43", "166 (In2GaZn) 1.90 2.17 1.70 1.62 1.78 1.69 0.37", "167 (In2Ga) 1.84 2.09 4.21 3.93 4.42 4.21 0.34"], "mean_size_of_C_Q_MHz": {"all": {"r²SCAN": 3.32, "LAK": 3.13, "HSE06": 3.46, "semicore r²SCAN": 3.32}, "the 37 with 3 metals": {"r²SCAN": 4.66, "LAK": 4.36, "HSE06": 4.87, "semicore r²SCAN": 4.67}, "the 59 with 4 metals": {"r²SCAN": 2.48, "LAK": 2.35, "HSE06": 2.58, "semicore r²SCAN": 2.47}}}, "run_times": ["r²SCAN ground state, with core levels and field gradients, in VASP (168 atoms): 425 s on 16 vCPUs (Intel Xeon).", "LAK ground state, with core levels and field gradients, in VASP (168 atoms): 596 s on 16 vCPUs (Intel Xeon).", "HSE06 ground state, with core levels and field gradients, in VASP (168 atoms): 4,273 s on 16 vCPUs (AMD EPYC).", "semicore r²SCAN ground state, with core levels and field gradients, in VASP (168 atoms): 2,053 s on 16 vCPUs (Intel Xeon)."]}